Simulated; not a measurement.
{"formula": "RbVOF3", "space_group": "Pbam", "property": "lattice thermal conductivity", "of": {"temperature_K": 600}, "method": {"name": "the phonons' Boltzmann equation with three-phonon, four-phonon and isotope scattering but none by spins, and wave-like tunnelling between branches, on forces from r²SCAN+U", "program": "The DFT code, phono3py 4.13 and FourPhonon 1.3, with our own scripts for the force constants", "known_error": "In our tests near 300 K, some in PBEsol, crystals that were too anharmonic for this method or had imaginary modes came out at 0.3 to 4 times the measured value."}, "notes": ["The crystal is taken as perfectly ordered, and any mixing of its elements on one kind of site, as in a solid solution, would usually lower the conductivity, and greatly if their masses differ widely.", "An element's sites are numbered in the order in which the structure lists them.", "Wavevectors q are in the reciprocal axes of the conventional cell.", "The remaining notes are on the crystal's structure and ground state.", "In our tests on five chlorides and bromides, the gap in r²SCAN with a U was up to 1.5 eV too narrow. We have tested no fluoride, whose gap may be several eV too narrow.", "r²SCAN+U can choose the wrong magnetic order, or give one to a crystal that really has none.", "A U can give moments to a compound with one d electron that really has none, as it does the metal SrVO₃, and VO₂, whose ions really pair."], "caution": "Some of these results are doubtful; see the notes after them.", "values": {"conductivity_W_per_m_K": null}, "structure": {"cell": {"a": 6.746, "b": 14.847, "c": 3.87}, "sites": [["Rb", "4g", 0.193, 0.1682, 0], ["V", "4h", 0.1569, 0.4127, 0.5], ["O", "4h", 0.1114, 0.891, 0.5], ["F", "4g", 0.1101, 0.4145, 0], ["F", "4h", 0.0325, 0.2985, 0.5], ["F", "4h", 0.1553, 0.5438, 0.5]], "relaxed_in": "r²SCAN+U (U = 1 eV on V)", "starting_structure": "a calculated one from the Materials Project"}, "ground_state": {"method": "r²SCAN+U", "program": "dft", "energy_above_hull_meV_per_atom": 3, "magnetic_order": "antiferromagnetic"}, "notes_on_the_results": {"notes": ["The conductivity isn't settled, since at 600 K the calculated widths of its phonons are on average 20.4% of their frequencies, counting none as over 100%, and we trust this perturbation theory only up to 8%. Without four-phonon scattering, whose calculated rates are unsure once they are so high, the mean width would be 10.7%. The fitted force constants give no imaginary phonon.", "The solution itself came to 0.77 W/(m K), as a mean over directions. That and the figures below may be far off, and count as no values. In our tests, crystals that were too anharmonic mostly came out at 0.4 to 0.9 times their measured conductivities, but CuI at 4 times. The force constants were fitted to the forces in 30 randomly displaced supercells, with Born charges found by perturbation theory with PBEsol+U, on the crystal as relaxed in that, with a U of 2.4 eV on V.", "By direction, the solution came to 0.59 W/(m K) along a, 0.52 along b and 1.20 along c.", "The forces are those of the antiferromagnetic state that was calculated, at 0 K. Its spins or orbitals then have less symmetry than the crystal, so the fit averages the force constants over their domains, and misses the harmonic forces by 0.2%. Heat that the spins carry is left out, and so is their scattering of phonons. That scattering would lower the lattice's part, above all where the spins are disordered. In our test at 300 K, MnF₂, MnO and MnTe, and NiO and Fe₂O₃ with a U, came out at 0.7 to 1.4 times their measured conductivities, but Cr₂O₃ at 3.4 times.", "The heat capacity is 2.42 MJ/(m³ K). In displacements as large as classical thermal motion's, the cubic forces are 27% of the harmonic ones. The strongest bonds set that figure, which says little of a loosely held atom. Over all the modes, most of which carry little heat, the phonons' widths are on average 20.4% of their frequencies, and would be 10.7% without four-phonon scattering. Four-phonon collisions make 33% of the scattering of those that carry the heat.", "Half of the heat is carried by phonons below 107 cm⁻¹, and nine tenths below 475, in a spectrum that reaches 1058 and whose widest gap runs from 614 to 1004. Half is carried by free paths of over 0.77 nm, in modes that hold 3.3% of the heat capacity. Half is carried by phonons that are faster than 2.2 km/s, and half by those that live longer than 0.25 ps. These medians follow whichever modes still carry the heat, so more scattering can raise them. Those figures are of the mean over directions. In the worst one, half of the heat is carried by modes that hold 0.19% of the heat capacity, and the carriers' velocities have a median component that way of 1.5 km/s, and their lifetimes a median of 1.9 ps. In the best, those are 3.4%, 2.3 km/s and 0.20 ps.", "By frequency, in steps of 100 cm⁻¹ from zero, the shares of the heat are 49, 10, 6, 21, 6 and 8%, with 1% above 600. By branch, counted from the lowest at each wavevector, the first 6 carry 13, 11, 8, 3, 4 and 1%, and the other 66 together 60%.", "These are the 8 modes with the largest shares of the heat on this mesh of 273 wavevectors, each with its number of equivalent wavevectors, its frequency, speed and lifetime, and their joint share: branch 3 at q = (1/7, 0, 0), ×2, 24 cm⁻¹, 3.3 km/s, 5.0 ps, 2.5%; branch 3 at q = (0, 0, 1/13), ×2, 39 cm⁻¹, 5.0 km/s, 1.8 ps, 1.9%; branch 1 at q = (0, 1/3, 0), ×2, 16 cm⁻¹, 2.1 km/s, 8.1 ps, 1.8%; branch 1 at q = (1/7, 0, 0), ×2, 15 cm⁻¹, 2.1 km/s, 7.8 ps, 1.6%; branch 4 at q = (1/7, 0, 1/13), ×4, 44 cm⁻¹, 4.1 km/s, 1.2 ps, 1.6%; branch 5 at q = (1/7, 1/3, 0), ×4, 38 cm⁻¹, 2.7 km/s, 2.3 ps, 1.4%; branch 2 at q = (1/7, 1/3, 1/13), ×8, 32 cm⁻¹, 2.1 km/s, 2.1 ps, 1.4%; branch 2 at q = (0, 1/3, 1/13), ×4, 27 cm⁻¹, 2.4 km/s, 2.9 ps, 1.3%. The modes nearest Γ also stand for the longer waves that the mesh misses, so their shares, and those of the lowest frequencies, depend on the mesh. The four-phonon rates are sampled at random, so the lifetime and share of a mode that is scattered mostly that way can be far off.", "It would be 41% higher without four-phonon scattering, the same with one isotope of each element, and the same by relaxation times, which treat every collision as resisting the flow. Tunnelling between modes gives 59% of it, or 0.45 W/(m K), which is left out of the shares of the heat above. Our own correction for the longest sound waves, which phono3py's mesh samples poorly, gives 4% of the conductivity. In grains of 100 nm, whose walls scatter every phonon, it is 0.76 W/(m K), or 99% as much. That includes 0.45 W/(m K) of tunnelling, which was calculated again with the walls' scattering added to the modes' widths. Of the heat in those grains, tunnelling aside, half is carried below 112 cm⁻¹ and nine tenths below 479, and the lowest three branches carry 30%. With tunnelling, the conductivity within such a grain is 0.58 W/(m K) along a, 0.51 along b and 1.19 along c. Tunnelling isn't calculated again for the mean values without four-phonon scattering and with one isotope of each element, but is held at 0.45 W/(m K).", "By the fitted force constants, the lowest optical mode at Γ is 38 cm⁻¹, moving the atoms mostly along c, with 39% of its kinetic energy on Rb, 26% on F, 25% on V and 10% on O; and the lowest mode of the waves that double the cell, at q = (1/2, 0, 1/2), is 21 cm⁻¹, with 55% of its kinetic energy on Rb and 37% on F (22% on F1). Under 40 cm⁻¹ the fit can be off by tens of cm⁻¹, and can hide a weak instability. A mode can be low because its atoms are heavy, so these shares needn't show which atom is held most loosely.", "At 600 K its phonons are strongly damped. Heat then also shifts their frequencies, which is left out, and can change the value by a third or more.", "A separate calculation of its harmonic spectrum, by frozen waves, found no imaginary mode at its own wavevectors."]}, "run_times": {"this_property": ["Drawing of randomly displaced supercells: 3 s on 4 vCPUs (AMD EPYC).", "r²SCAN+U single point, 34 runs (spin-polarised): from 39 s (144 atoms, 2 k-points) to 2.6 min (240 atoms, 2 k-points) on 16 vCPUs, summing to 51 min.", "PBEsol+U single point, 3 runs (48 atoms, spin-polarised): from 13 s (18 k-points) to 35 s (75 k-points) on 16 vCPUs (AMD EPYC), summing to 62 s.", "PBEsol+U search for the lowest filling of the orbitals (48 atoms, 4 k-points, spin-polarised, light settings): 23 s on 4 vCPUs (AMD EPYC).", "PBEsol+U relaxation (48 atoms, 18 k-points, spin-polarised, 6 steps): 35 s on 16 vCPUs (AMD EPYC).", "PBEsol+U single point with band energies, 2 runs (48 atoms, 75 k-points, spin-polarised): 87 s (bands at 56 k-points) and 95 s (bands at 33 k-points) on 16 vCPUs (AMD EPYC).", "PBEsol+U DFPT permittivity and Born charges with their ground state (48 atoms, 24 k-points, further k-points of its own for the field's response, spin-polarised): 84 s on 16 vCPUs (AMD EPYC).", "phono3py and FourPhonon, phonon Boltzmann transport with three-phonon scattering and randomly sampled four-phonon processes, after a fit of force constants to given forces (24 atoms, 273 three-phonon q-points): 3.9 min on 16 vCPUs (AMD EPYC).", "Together these used 16 vCPU-hours."]}}